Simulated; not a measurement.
{"property": "capture of carriers at a defect's level", "host": "monoclinic HfO₂", "formula": "HfO2", "space_group": "P2_1/c", "defect": "Ca on a site of Hf next to Zr on a site of Hf", "symbol": "Ca_Hf–Zr_Hf", "level": "(-1/-2)", "series": ["Capture at the levels of Ca_Hf–Zr_Hf in monoclinic HfO₂", "Capture at the (-1/-2) level of Ca_Hf in monoclinic HfO₂, alone and with a neighbouring defect", "Capture at the (-1/-2) level of Zr_Hf in monoclinic HfO₂, alone and with a neighbouring defect"], "method": "Every value is calculated by DFT, and not measured, in our plane-wave PAW DFT code. Each is under its method's name: the screened hybrid HSE06; DD-r²SCAN, which is r²SCAN with a share of 1/ε∞ = 0.22 of unscreened exact exchange; the middle-range hybrid HISS; or plain r²SCAN, whose gap is too narrow. The cell has 144 sites, on r²SCAN's lattice, with one mean-value k-point and smooth cutoffs centred on 510 eV (HSE06 and HISS) and 540 eV (DD-r²SCAN and r²SCAN). Each charge's start came from a search of many sites, shapes and spins in r²SCAN and HSE06, on an earlier build. HSE06 relaxed those starts. To find two states that a downhill path joins, one charge's structure is then given the other charge and relaxed. Each method relaxed both states at those spins, and followed each along the line through the minima, with closed shells kept unpolarised. Lower electronic states were searched for at both minima's structures, and not at the other points. The points take a looser SCF tolerance than the default, which moved a test's energy by under 0.2 meV. Where the carrier leaves its orbital on the defect, the difference of the two curves is extended as a straight line. Levels have Kumagai and Oba's correction (Phys. Rev. B 89, 195205), and count from that method's own band edges. The ions beyond the cell are added, as a second vibration that a point charge displaces, to the relaxation energies, Huang–Rhys factors, light, barriers and cross-sections. Cross-sections follow Alkauskas, Yan and Van de Walle (Phys. Rev. B 90, 075202), on each method's anharmonic curves. All take HSE06's electron–phonon coupling with the bands within 26 meV of the edge, uncorrected for the cell's charge, and a point charge's Sommerfeld factor at HSE06's harmonic mean mass. That analysis is by our own code. There is no spin–orbit coupling, dispersion term, vibrational entropy or narrowing of the gap by vibrations.", "lab_check": {"result": "This kind missed most of the marks that were set before it was compared with measurements. Only its levels passed. The figures are HSE06's, mostly for Si, Ge and GaN, and no gate oxide or silicon nitride was checked.", "levels": "Passed in HSE06 and DD-r²SCAN, and missed in the other two. 55 of 57 were found, and missed by 0.13 eV on average (10% of the gap), and by up to 0.67. DD-r²SCAN's missed by 0.13, HISS's by 0.18 and r²SCAN's by 0.28. Differences within a host missed by 0.14 eV, which is 90% of their mean size, though those over 0.2 eV had the right sign in 93% of pairs. The only three in oxides (Ga₂O₃ and ZnO) were all about 0.4 eV too shallow (34 to 71% of their depth). HSE06's gaps of GaN and AlN are 8% too narrow, and the other hybrids' 5 to 16% too wide. Oxides' gaps may be further off.", "relaxation_energies": "Missed. 20 were too large by 0.17 eV on average (53% of the measured mean), as an offset and not a factor, and the other hybrids' were larger still. In GaN about 0.07 eV of that comes from how the measured ones are defined. Changes within a host were good to 28%, and those over 0.1 eV had the right sign in 96% of pairs. Ten phonon energies were 37% too low, largely as they leave out the ions beyond the cell.", "light": "Missed. All 16 energies were too low, by 0.45 eV on average (17%; DD-r²SCAN's missed by 12% and HISS's by 11%) and by up to 1.3 in ZnO, though changes over 0.2 eV within a host all had the right sign. Ten widths in GaN were within 11% on average, but their order was unreliable.", "cross_sections": "Missed badly. 30 of 44 got a value. The 16 that release under three times their relaxation energy were off by a median factor of 10, and by up to 10⁵. The other 14 were off by a median factor of about 6,000, and by up to 10¹⁰ or more, nearly all too low, as were all 7 at attractive centres.", "barriers": "Missed. The cross-sections' own had a value for only 11, which missed by 0.02 eV on average, or as much as their size. Of the 16 classical barriers on the curves, 8 were under 0.1 eV, and the rest were 0.12 to 2.3 eV. So a high barrier or a small cross-section here doesn't show that the real capture is slow."}, "known_error": "A random sample, of 69 levels of 25 defects, was repeated in HSE06 in a cell about twice as large, at one k-point. In gaps over 2 eV the levels moved by 0.3% of the gap on average, the relaxation energies by 1.5% of their mean and the barriers by 5% of theirs. In narrower gaps those were 1.3%, 7% and 27%, the last mostly in a few cases. Cross-sections typically moved under twofold, but at worst by over 10⁵ (in Ge). By the later, fuller set of those repeats, about one in nine distances between the minima, and one in seven Huang–Rhys factors, moved by 10% or more. Searching 26 crossings in all coordinates changed their barriers by about 20% of their mean, and lowered 5 by over 0.1 eV. In a small cell, VASP's HSE06 repeated 172 sums of the two relaxation energies to 0.3% of their mean in the wider gaps, and to 0.5% in the narrower. In one more it ended in another electronic state, and was 55% higher. A barrier that rests on an extended curve is rough. Searching 61 defects again, with three times the random moves, found a lower state at 7 of their 183 stable charges (4%).", "definitions": "Q is the mass-weighted distance along the straight line from the higher charge's minimum (x = 0) to the lower's (x = 1). A charge's relaxation energy is its energy at the other's structure above its own minimum. Its phonon energy is from the cell's curvature along Q about that minimum, and its Huang–Rhys factor counts the phonons in its relaxation. A barrier on the curves is the least classical energy at which the two states meet, with the carrier at its band's edge. Tunnelling or a crossing off the line can make a real activation energy far lower, and a repulsive centre's field adds to it. Marcus's is (released − λ)²/4λ, for the mean relaxation energy λ, where the two are within twofold. A capture is inverted if it releases more than the final charge's relaxation energy. Light's energies are vertical ones, between the level and that band's edge. They're given where they lie in the gap and both charges keep the carrier on the defect, and don't show that it glows. A width is at half height, for a Gaussian. It takes one vibration along the line for all those in the cell, and so is narrower than they would give wherever soft and stiff ones both take part. A cross-section is for direct capture by many phonons alone, into one final structure, and is the coefficient over √(3kT/m), with the density-of-states mass. It leaves out capture through excited or hydrogen-like states, other vibrations, Auger capture and light, so a real one can be far larger. The carrier is taken to be in its band, though many oxides trap holes by themselves. A host's atom between the sites, with an empty site beside it, has sometimes just swung aside by about 1 Å, with its bonds whole. A small v is a vacancy.", "notes_with_values_in_HSE06_unless_they_name_another_method": ["In this host HSE06 traps a hole with no defect, about 0.11 eV from its band's edge. So a defect binds one only by as much as its level is deeper than that.", "Some of these results are doubtful; see the notes after them."], "band_gap_eV": {"HSE06": 5.72, "DD-r²SCAN": 6.58, "HISS": 6.58, "r²SCAN": 4.59}, "level_above_valence_band_eV": {"HSE06": 0.89, "DD-r²SCAN": 1.34, "HISS": 1.37, "r²SCAN": 0.22}, "distance_between_the_minima_u½Å": {"HSE06": 3.47, "DD-r²SCAN": 3.47, "HISS": 3.49, "r²SCAN": 3.17}, "longest_move_of_an_atom_Å": {"HSE06": 0.23, "DD-r²SCAN": 0.23, "HISS": 0.22, "r²SCAN": 0.22}, "part_of_each_relaxation_energy_from_ions_beyond_the_cell_eV": 0.28, "states": [{"charge": -1, "net_spin_μB": 1, "structure_in_HSE06": "One Ca lies on a 7-fold site of Hf, with 7 O at 2.19 to 2.39 Å. One Zr lies on a 7-fold site of Hf, with 7 O at 1.95 to 2.30 Å. Those two atoms are 3.93 Å apart.", "relaxation_is_a_rough_one_from_an_extended_curve_in": "HSE06, DD-r²SCAN, HISS and r²SCAN", "relaxation_energy_eV": {"HSE06": 1.39, "DD-r²SCAN": 1.33, "HISS": 1.47, "r²SCAN": 1.13}, "phonon_energy_meV": {"HSE06": 29, "DD-r²SCAN": 29, "HISS": 30, "r²SCAN": 24}, "Huang_Rhys_factor": {"HSE06": 42.0, "DD-r²SCAN": 39.0, "HISS": 43.0, "r²SCAN": 39.0}}, {"charge": -2, "net_spin_μB": 0, "structure_in_HSE06": "One Ca lies on a 7-fold site of Hf, with 7 O at 2.19 to 2.40 Å. One Zr lies on a 7-fold site of Hf, with 7 O at 1.95 to 2.30 Å. Those two atoms are 3.93 Å apart.", "relaxation_energy_eV": {"HSE06": 1.66, "DD-r²SCAN": 1.7, "HISS": 1.76, "r²SCAN": 1.37}, "phonon_energy_meV": {"HSE06": 30, "DD-r²SCAN": 31, "HISS": 31, "r²SCAN": 30}, "Huang_Rhys_factor": {"HSE06": 49.0, "DD-r²SCAN": 49.0, "HISS": 50.0, "r²SCAN": 40.0}}], "electron_capture": {"reaction": "Ca_Hf–Zr_Hf(-1) + e⁻ → Ca_Hf–Zr_Hf(-2)", "centre": "repulsive", "energy_released_eV": {"HSE06": 4.83, "DD-r²SCAN": 5.24, "HISS": 5.21, "r²SCAN": 4.36}, "Marcus's_barrier_eV": {"HSE06": 1.79, "DD-r²SCAN": 2.29, "HISS": 2.0, "r²SCAN": 1.94}, "emitted_light_eV": {"HSE06": 3.16, "DD-r²SCAN": 3.54, "HISS": 3.45, "r²SCAN": 2.99}, "its_width_at_0_K_eV": {"HSE06": 0.63, "DD-r²SCAN": 0.63, "HISS": 0.65, "r²SCAN": 0.6}, "direct_multiphonon_cross_section_at_300_K_cm²": {"HSE06": "under 1e-24", "DD-r²SCAN": "under 1e-24", "HISS": "under 1e-24", "r²SCAN": "under 1e-24"}, "in_HSE06": {"coupling_eV_per_u½Å": 0.015, "coupling_taken_at": "Ca_Hf–Zr_Hf(-1)", "Sommerfeld_factor_at_300_K": 0.009}}, "hole_capture": {"reaction": "Ca_Hf–Zr_Hf(-2) + h⁺ → Ca_Hf–Zr_Hf(-1)", "centre": "attractive", "energy_released_eV": {"HSE06": 0.89, "DD-r²SCAN": 1.34, "HISS": 1.37, "r²SCAN": 0.22}, "barrier_rests_on_an_extended_curve_in": "HSE06, DD-r²SCAN, HISS and r²SCAN", "barrier_on_the_curves_eV": {"HSE06": 0.05, "DD-r²SCAN": 0.0, "HISS": 0.0}, "Marcus's_barrier_eV": {"HSE06": 0.07, "DD-r²SCAN": 0.0, "HISS": 0.01, "r²SCAN": 0.21}, "absorbed_light_that_frees_the_carrier_eV": {"HSE06": 2.56, "DD-r²SCAN": 3.04, "HISS": 3.13, "r²SCAN": 1.59}, "doubts_on_the_cross_section": "A value over 1.4e-14 cm² passes what s-wave scattering allows at 300 K, so it only shows that the capture is very fast.", "direct_multiphonon_cross_section_at_300_K_cm²": {"HSE06": 2.5e-14, "DD-r²SCAN": 1.6e-13, "HISS": 1.4e-13, "r²SCAN": 9.6e-17}, "its_range_among_the_hybrids_in_decades": 0.8, "in_HSE06": {"coupling_eV_per_u½Å": 0.011, "coupling_taken_at": "Ca_Hf–Zr_Hf(-1)", "Sommerfeld_factor_at_300_K": 30.0, "coefficient_at_300_K_cm³_per_s": 1.7e-07, "cross_section_cm²": {"150 K": 3.3e-14, "450 K": 2.1e-14}, "its_activation_energy_near_300_K_eV": -0.01}}, "agreement_between_methods": {"the_level_lies": {"in the gap's lower half": "HSE06, DD-r²SCAN, HISS and r²SCAN"}, "the_lower_barrier_on_the_curves_is": {"the hole's": "HSE06, DD-r²SCAN, HISS and r²SCAN"}, "the_electron's_capture_is": {"inverted": "HSE06, DD-r²SCAN, HISS and r²SCAN"}, "the_hole's_capture_is": {"not inverted": "HSE06, HISS and r²SCAN", "inverted": "DD-r²SCAN"}, "range_of_λ_among_the_hybrids_as_percent_of_its_mean": 6}, "atoms_in_HSE06": {"orbital_that_takes_the_carrier": "By Löwdin's projections at x = 0.5 and one k-point, which can make like atoms differ, it has 52% on O12 (mostly p) and 28% on O15 (mostly p), and 7% on the half of the atoms that is furthest from the defect.", "bonds_and_near_distances_that_change_most_Å_from_-1_to_-2": ["O12–O15 2.13 → 2.48", "O12–Ca1 2.351 → 2.193", "O16–Hf2 2.124 → 2.271", "Hf3–O15 2.205 → 2.087", "Hf1–O14 2.087 → 2.186", "Hf2–O12 2.041 → 1.951", "Hf1–O12 2.118 → 2.036"], "columns": "atom | place at x = 0, in Å from the defect's middle | move to x = 1, in Å | moments at x = 0 and 1, in μB | Bader charges likewise", "nearest_atoms": ["Ca1 | -1.43 -1.32 0.22 | -0.01 0.00 -0.01 | 0.03 0.00 | 1.60 1.59", "Zr1 | 1.43 1.32 -0.22 | 0.00 -0.01 -0.01 | 0.00 0.00 | 2.70 2.70", "O1 | -0.23 0.35 -0.53 | -0.01 0.02 0.00 | 0.00 0.00 | -1.33 -1.33", "O2 | 0.30 2.88 0.50 | 0.01 0.00 -0.01 | 0.00 0.00 | -1.36 -1.36", "O3 | 0.74 1.99 -2.15 | 0.00 0.00 -0.01 | 0.00 0.00 | -1.36 -1.36", "O5 | 3.05 2.45 -1.20 | 0.00 0.00 0.00 | 0.00 0.00 | -1.41 -1.41", "O6 | -2.15 -2.84 -1.29 | -0.02 -0.01 -0.01 | 0.00 0.00 | -1.40 -1.40", "O7 | 2.56 -0.25 -1.42 | 0.00 0.00 0.00 | 0.00 0.00 | -1.41 -1.41", "O8 | -0.67 -0.62 2.27 | 0.01 0.02 0.00 | 0.01 0.00 | -1.35 -1.35", "O9 | 2.60 2.39 1.44 | 0.00 -0.02 0.00 | 0.00 0.00 | -1.41 -1.41", "O10 | -3.10 -0.09 1.30 | -0.02 0.01 0.00 | 0.00 0.00 | -1.41 -1.41", "O12 | 0.67 -2.34 0.54 | -0.23 -0.06 0.02 | 0.58 0.00 | -0.98 -1.35", "Hf1 | 1.00 -1.64 2.51 | 0.00 -0.07 -0.12 | 0.00 0.00 | 2.75 2.75", "O13 | -0.15 -3.22 3.11 | -0.01 -0.01 0.02 | 0.00 0.00 | -1.37 -1.37", "Hf2 | 1.52 -3.99 -0.30 | -0.04 0.12 0.10 | 0.00 0.00 | 2.76 2.74", "O14 | 1.70 -0.21 3.86 | 0.00 -0.02 -0.03 | 0.00 0.00 | -1.41 -1.41", "O15 | 2.56 -2.80 1.41 | 0.15 -0.04 0.03 | 0.32 0.00 | -1.21 -1.41", "Hf3 | 3.25 -4.32 2.85 | 0.01 0.03 -0.02 | 0.02 0.00 | 2.76 2.76", "O16 | 2.57 -5.45 -1.44 | 0.00 0.01 0.01 | 0.00 0.00 | -1.41 -1.42"]}, "curves_in_HSE06": {"columns": "x | Q in u½Å | the cell's energy in eV above its own minimum, of Ca_Hf–Zr_Hf(-1) | of Ca_Hf–Zr_Hf(-2). Brackets mark a point that the curve leaves out, as one charge's electrons are changing their state there or before it, and a dash one that wasn't obtained.", "points": ["-1.35 | -4.69 | 2.616 | (8.078)", "-1.02 | -3.53 | 1.418 | 5.920", "-0.69 | -2.39 | 0.618 | 4.078", "0.00 | 0.00 | 0.000 | 1.380", "0.25 | 0.87 | 0.070 | 0.767", "0.50 | 1.74 | 0.265 | 0.338", "0.75 | 2.60 | (0.536) | 0.084", "1.00 | 3.47 | (0.548) | 0.000", "1.32 | 4.59 | (0.694) | 0.138", "1.67 | 5.81 | (1.145) | 0.599", "2.03 | 7.05 | (1.927) | 1.401", "2.40 | 8.35 | (3.103) | 2.601"]}, "host_crystal": {"primitive_cell_Å": ["5.1136 0.0000 -0.0068", "0.0000 5.1816 0.0000", "-0.8647 0.0000 5.2237"], "supercell_matrix": [[-1, 2, -1], [1, 2, 1], [2, -1, -1]], "nearest_image_Å": 12.4, "means_over_directions_in_r²SCAN": {"optical_permittivity": 4.55, "static_permittivity": 17.6, "mean_longitudinal_optical_phonon_meV": 83}, "masses_of_one_band_and_valley_in_HSE06": {"electron": {"density_of_states": 1.6, "harmonic_mean": 1.3}, "hole": {"density_of_states": 3.1, "harmonic_mean": 2.7}}}, "notes_on_the_results": {"notes_with_values_in_HSE06_unless_they_name_another_method": ["Ca_Hf–Zr_Hf(-1) is never the lowest charge (a negative U), by at least 0.33 eV: 0 and -2 are equal at 1.23 eV from the valence band's edge.", "In HSE06 the carrier changes its orbital on the defect between the minima. The curves keep to one orbital, so barriers beyond that change are less sure."]}, "run_times": ["HSE06 relaxation and search for lower electronic states in our DFT code, 3 runs (144 atoms): 30 to 35 s each on one H100.", "HSE06 in our DFT code: both charges' relaxations, the points of both curves, and the searches for lower electronic states (144 atoms): 265 s on one H100.", "HSE06 relaxation of the perfect supercell, and band edges in the primitive cell, in our DFT code (144 atoms): 19 s on one H200.", "HSE06 electron–phonon couplings with the band edges in our DFT code (144 atoms): 162 s on one H100.", "DD-r²SCAN in our DFT code: both charges' relaxations, the points of both curves, and the searches for lower electronic states (144 atoms): 329 s on one H100.", "DD-r²SCAN relaxation of the perfect supercell, and band edges in the primitive cell, in our DFT code (144 atoms): 17 s on one H200.", "HISS in our DFT code: both charges' relaxations, the points of both curves, and the searches for lower electronic states (144 atoms): 328 s on one H100.", "HISS relaxation of the perfect supercell, and band edges in the primitive cell, in our DFT code (144 atoms): 49 s on one H200.", "r²SCAN in our DFT code: both charges' relaxations, the points of both curves, and the searches for lower electronic states (144 atoms): 1,659 s on 32 vCPUs (Intel Xeon 6975P-C).", "r²SCAN relaxation of the perfect supercell, and band edges in the primitive cell, in our DFT code (144 atoms): 20 s on 32 vCPUs (AMD EPYC)."]}